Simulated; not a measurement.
{"step": "SiH3I* → SiH3* + I*", "face": "CoSi(100)", "about": "Part of a network of reactions for the thermal atomic layer deposition of CoSi on itself. The slab was cut from the crystal at rev-vdW-DF2's lattice (a = 4.419 Å), and is 7.5 Å thick, with its lowest 50% of atoms held and Co and Si outermost. In rev-vdW-DF2 it had the lowest surface energy, by only 1 to 3%, of 29 endings of 6 low-index faces that aren't polar, each in its smallest cell, at chemical potentials midway between those of the film's equilibria with its two neighbouring solids. In rev-vdW-DF2's tests of this slab with Cl, CO and an adatom, a finer k-mesh than the energies' moved an energy of adsorption by up to 0.008 eV (0.5%), a wider cell (where the site was the same) by 0.005 eV (0.3%), and more held layers by 0.01 eV (0.7%), where the percentages are of those energies' mean size. The clean slab has no moment in rev-vdW-DF2, but r²SCAN+rVV10 has a magnetic state that is 20 meV an atom lower, which isn't used.", "method": "Plane-wave PAW DFT in our DFT code. rev-vdW-DF2 made the structures and vibrations, from starts that learned potentials proposed, and r²SCAN+rVV10, optB88-vdW and RPBE are single points on those structures. optB88-vdW is close kin to rev-vdW-DF2, so their agreement shows little, and RPBE has no dispersion, so it binds large fragments too weakly. A star marks what is adsorbed. Each fragment is alone in its cell on a clean face, where a film that grows is crowded and rough. Energies are electronic, with no zero-point energy unless they say so. The slab is Co48Si48, with its lowest 48 atoms held, in a cell of 1.17 nm² by 22.5 Å, with a dipole correction. Its k-mesh is 2×2 shifted for structures and 3×3 for energies, which are extrapolated from a Gaussian smearing of 0.2 eV. Each energy had a search for lower electronic states. rev-vdW-DF2's also tested for a magnet, and the other methods have spin only where it found one. Wavenumbers are with the slab held still, so by the reduced mass the stretch of a bond to one of its atoms is too low, by up to about half where that atom is much the lighter. Reactants and products are each at their lowest found, and apart, from runs that aren't among those timed here. For a metal complex that any cycle doses, a whole silane, H2, O2, O3 and N2O, that is only among the forms in which it lands from the gas. Free molecules and solids were relaxed in rev-vdW-DF2 too, in cells and meshes of their own, and each method has one cutoff for them and the slab. Atoms count as bonded within 1.22 times the sum of their covalent radii plus 0.1 Å, and hollows of different stacking aren't told apart.", "search": "The learned potential PET-MAD began 18 scans and 40 guesses with the bonds half made, and refined the lowest, which it also tried at 24 other places. Another learned potential climbed from 32 copies of the lowest tops. DFT tried 2 of the lowest paths, and a lower one may exist. Moves between sites and conformers are taken to be faster than the step. One calculator jumped between all these structures, which is the likely cause of any warning on its trajectory's energy.", "known_errors": ["Against 15 barriers of small molecules on Ru, Rh, Ir and NiAl, derived from measurements (three are those of functionals that match molecular beams, one of them RPBE), the mean absolute error was 0.41 eV (46% of the mean size) in rev-vdW-DF2, 0.50 (55%) in r²SCAN+rVV10, 0.35 (39%) in optB88-vdW and 0.16 (18%) in RPBE. On average rev-vdW-DF2 put the 7 from the gas 0.56 eV (77%) too low, the 5 splittings on the surface 0.29 eV (31%) too low and the 3 recombinations 0.28 eV (22%) too high. In rev-vdW-DF2, 29 differences between them of over 0.2 eV (0.87 on average) were 58% off, and 86% had the right sign. So rev-vdW-DF2 missed our pass mark (0.2 eV and 25%, with differences under 50% off and 85% right in sign). RPBE met it. Trends between faces are barely tested. No measured case had a halogen, a precursor or a large ligand, or was on Mo or a silicide.", "A random 162 steps were searched again on PET-MAD alone, about three times as hard and from another seed. In rev-vdW-DF2 its top was over 0.1 eV lower (about 14% of a typical barrier) in 24, and that much higher in 11. Only 10 of the lower ones were converged saddles that lead to the products, and those were at most 0.5 eV lower.", "As a test of the program alone, VASP made r²SCAN+rVV10 single points on the same structures for 1099 steps of smaller fragments without spin. Its barriers differed from our DFT code's by a mean 0.004 eV (0.6% of their mean size), and by at most 0.03."], "outcome": "The top is a saddle that was converged on DFT's forces, with a negative curvature along its mode. DFT relaxations from its two sides gave the structures before and after it. Those could stop at 0.05 eV/Å, so either may be a shelf and no true minimum.", "top_above_the_reactants_eV": {"rev-vdW-DF2": 0.28, "r²SCAN+rVV10": 0.31, "optB88-vdW": 0.26, "RPBE": 0.28, "range": "0.05 eV, 18% of their mean size (0.05 eV without RPBE)"}, "top_above_the_free_molecule_eV": {"rev-vdW-DF2": -1.76, "r²SCAN+rVV10": -1.95, "optB88-vdW": -1.69, "RPBE": -0.85, "range": "1.10 eV, 70% of their mean size (0.26 eV without RPBE)", "signs": "agree"}, "reaction_energy_eV": {"rev-vdW-DF2": -0.1, "r²SCAN+rVV10": -0.18, "optB88-vdW": -0.01, "RPBE": -0.07, "range": "0.17 eV, of values near zero (0.17 eV without RPBE)", "signs": "too near zero to tell"}, "rates": {"about": "By transition-state theory, at kT/h over the highest in free energy of the top and the two sides, with no tunnelling, diffusion or count of equivalent paths. Where two fragments meet, a constant is per site, and is to be multiplied by both coverages. The adsorbate's atoms vibrate harmonically on a rigid slab, with imaginary modes and those under 50 cm⁻¹ raised to that, which understates the entropy of what is loosely bound.", "°C": [200, 300, 400], "forward": {"rev-vdW-DF2_zero_point_change_to_the_top_eV": -0.01, "rev-vdW-DF2_prefactor_over_the_top_at_300_°C_per_s": "3.2e+12", "log10_rate_constant_per_s": {"rev-vdW-DF2": [9.6, 10.1, 10.5], "r²SCAN+rVV10": [9.2, 9.8, 10.2], "optB88-vdW": [9.7, 10.2, 10.6], "RPBE": [9.6, 10.1, 10.5], "range": [0.5, 0.4, 0.4], "range_without_RPBE": [0.5, 0.4, 0.4]}}, "backward": {"rev-vdW-DF2_zero_point_change_to_the_top_eV": 0.01, "rev-vdW-DF2_prefactor_over_the_top_at_300_°C_per_s": "2.8e+12", "log10_rate_constant_per_s": {"rev-vdW-DF2": [8.3, 9.1, 9.6], "r²SCAN+rVV10": [7.1, 8.0, 8.7], "optB88-vdW": [9.4, 9.9, 10.3], "RPBE": [8.6, 9.3, 9.8], "range": [2.3, 1.9, 1.6], "range_without_RPBE": [2.3, 1.9, 1.6]}}, "from_the_gas": {"about": "Of an ideal gas that is trapped at every collision, and then either leaves or takes this step, on 15 sites a nm².", "collisions_per_site_and_s_at_10_Pa": [6400.0, 5800.0, 5400.0], "log10_chance_per_collision": {"rev-vdW-DF2": [0.0, 0.0, 0.0], "r²SCAN+rVV10": [0.0, 0.0, 0.0], "optB88-vdW": [0.0, 0.0, 0.0], "RPBE": [0.0, 0.0, 0.0], "range": [0.0, 0.0, 0.0], "range_without_RPBE": [0.0, 0.0, 0.0]}}}, "in_rev-vdW-DF2": {"apart": {"SiH3I*": "Si to 1 Co; H to 1 Co; I to 1 Co", "I*": "I to 1 Co and 1 Si", "SiH3*": "Si to 2 Co and 2 Si; H to 1 Co"}, "along_the_path": {"before": {"eV_against_the_top_on_the_structures_mesh": -0.12, "parting_Si1–I5_Å": 2.76, "bonded": "Si to 1 Co and 1 Si; H to 1 Co; I to 1 Co"}, "top": {"eV_against_the_top_on_the_structures_mesh": 0.0, "parting_Si1–I5_Å": 3.18, "bonded": "Si to 1 Co and 1 Si; H to 1 Co; I to 1 Co"}, "after": {"eV_against_the_top_on_the_structures_mesh": -0.19, "parting_Si1–I5_Å": 4.25, "bonded": "Si to 1 Co and 1 Si; H to 1 Co; I to 1 Co and 1 Si"}}, "at_the_top": {"bonds_to_the_slab_Å": {"Si1–Co(s)": [2.3], "Si1–Si(s)": [2.46], "H2–Co(s)": [1.57], "I5–Co(s)": [2.54]}, "own_bonds_Å": {"Si1–H2": 1.7, "Si1–H3": 1.49, "Si1–H4": 1.49}, "bader_charge_e": -0.22, "bader_charges_e": {"Si1": 1.81, "H2": -0.47, "H3": -0.64, "H4": -0.64, "I5": -0.29}, "work_function_eV": {"clean": 4.79, "with_it": 4.92}, "d_band_centre_of_the_bonded_atoms_when_clean_eV": -1.05, "largest_move_of_a_slab_atom_Å": 0.14, "wavenumbers_cm-1": "25i 30 73 115 167 279 385 442 605 692 888 1137 1643 2143 2169", "structure_Å": "Si1 0.00 0.00 2.08; H2 -0.87 1.36 1.55; H3 1.13 0.71 2.73; H4 -0.95 -0.56 3.09; I5 2.16 -2.29 2.54; Si(s) 0.33 -1.31 0.02; Co(s) -0.70 0.88 0.07; Co(s) 2.47 -2.33 0.01"}}, "doubts": ["Some of these results are doubtful; see the notes after them."], "notes_on_the_results": {"doubts": ["On PET-MAD the molecule broke as it landed in 7 of 40 tries, so it probably also has a faster way to split than this one."]}, "run_times": ["a search for a fragment's poses with the learned potential PET-MAD (101 atoms): 763 s on 16 vCPUs (AMD EPYC).", "a search for a step's saddles with the learned potential PET-MAD (101 atoms): 703 s on 16 vCPUs (AMD EPYC).", "rev-vdW-DF2 search for a saddle and its ends in our DFT code, with the learned potential PET-MAD choosing the steps (101 atoms): 562 s on 16 vCPUs (AMD EPYC).", "rev-vdW-DF2 relaxation of a slab in our DFT code (96 atoms): 26 s on 16 vCPUs (AMD EPYC).", "rev-vdW-DF2 single point on a slab in our DFT code, with a search for lower electronic states, 3 runs (96 to 101 atoms): 20 to 558 s each on 16 vCPUs (AMD EPYC).", "r²SCAN+rVV10 single point on a slab in our DFT code, with a search for lower electronic states, 2 runs (96 to 101 atoms): 140 to 211 s each on 16 vCPUs (AMD EPYC).", "optB88-vdW single point on a slab in our DFT code, with a search for lower electronic states, 2 runs (96 to 101 atoms): 38 to 106 s each on 16 vCPUs (AMD EPYC).", "RPBE single point on a slab in our DFT code, with a search for lower electronic states, 2 runs (96 to 101 atoms): 33 to 76 s each on 16 vCPUs (AMD EPYC).", "searches for saddles and their ends with a learned potential, and not DFT (101 atoms): 19 s on one shared H100.", "rev-vdW-DF2 force constants of an adsorbate by finite differences in our DFT code (101 atoms): 536 s on 16 vCPUs (AMD EPYC)."]}